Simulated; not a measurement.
{"formula": "Sr2RhTaO6", "space_group": "Fm-3m", "property": "infrared spectrum", "method": {"name": "r²SCAN, from the harmonic vibrations at Γ and the Born charges", "program": "dft", "known_error": "In our tests of r²SCAN on 200 measured infrared and Raman lines of 41 crystals, half of the frequencies were within 1.6% and nine in ten within 7%, soft ones worst, but no intensity was compared with a measurement."}, "notes": ["By symmetry, the optical modes are A1g + Eg + 2T2g, seen in Raman spectra alone; 4T1u, seen in infrared spectra alone; and T1g + T2u, seen in neither.", "Only a few kinds of bond are examined in naming a mode's motion, so it may also stretch others.", "The lines are at their harmonic, transverse frequencies, and a negative one is imaginary. Stability away from Γ wasn't calculated. Intensities are areas, averaged over directions and for a mole of the formula as it's written. A relative one has the largest as 100, and is null where symmetry forbids the line. Only the main shares of the kinetic energy are given.", "The values leave out spin–orbit coupling.", "The remaining notes are on the crystal's structure and ground state.", "In our tests on compounds of Rh, Ir, Pd, Pt or Au with oxygen or a halogen, the gap in r²SCAN was typically 30 to 50% narrower than HSE06's, which may itself be too wide."], "caution": "Some of these results are doubtful; see the notes after them.", "values": {"infrared_active_lines": 4, "strongest_line_cm-1": null, "as_calculated_for_the_unstable_structure": {"strongest_line_cm-1": 618, "its_intensity_km_per_mol": 8130, "total_intensity_km_per_mol": 12565, "highest_polar_longitudinal_frequency_cm-1": 791, "lines": [{"frequency_cm-1": -126, "symmetry": "T1g", "relative_intensity": null, "raman_active": false, "kinetic_energy": "O 100%"}, {"frequency_cm-1": 109, "symmetry": "T1u", "relative_intensity": 12, "raman_active": false, "kinetic_energy": "Sr 68%"}, {"frequency_cm-1": 117, "symmetry": "T2g", "relative_intensity": null, "raman_active": true, "kinetic_energy": "Sr 99%"}, {"frequency_cm-1": 259, "symmetry": "T1u", "relative_intensity": 21, "raman_active": false, "kinetic_energy": "Ta 56%, Rh 29%"}, {"frequency_cm-1": 273, "symmetry": "T2u", "relative_intensity": null, "raman_active": false, "kinetic_energy": "O 100%"}, {"frequency_cm-1": 348, "symmetry": "T1u", "relative_intensity": 22, "raman_active": false, "kinetic_energy": "O 62%, Rh 38%"}, {"frequency_cm-1": 389, "symmetry": "T2g", "relative_intensity": null, "raman_active": true, "kinetic_energy": "O 99%"}, {"frequency_cm-1": 618, "symmetry": "T1u", "relative_intensity": 100, "raman_active": false, "kinetic_energy": "O 94%", "motion": "stretches Rh–O and Ta–O"}, {"frequency_cm-1": 761, "symmetry": "Eg", "relative_intensity": null, "raman_active": true, "kinetic_energy": "O 100%", "motion": "stretches Ta–O and Rh–O"}, {"frequency_cm-1": 874, "symmetry": "A1g", "relative_intensity": null, "raman_active": true, "kinetic_energy": "O 100%", "motion": "stretches Ta–O and Rh–O"}]}}, "structure": {"cell": {"a": 7.953}, "sites": [["Sr", "8c", 0.25, 0.25, 0.25], ["Rh", "4a", 0, 0, 0], ["Ta", "4b", 0.5, 0.5, 0.5], ["O", "24e", 0.2529, 0, 0]], "relaxed_in": "r²SCAN", "starting_structure": "a calculated one from the Alexandria database"}, "ground_state": {"method": "r²SCAN", "program": "dft", "energy_above_hull_meV_per_atom": 9, "magnetic_order": "none"}, "notes_on_the_results": {"notes": ["No line or strength counts as a value, since the structure is unstable.", "The Born charges, as means over directions and each element's atoms, are 2.62 for Sr, 2.67 for Rh, 8.16 for Ta and −2.68 for O. A line's dipole needn't follow from the mean Born charges, since their principal values run from −5.00 to −1.52 for O. A flat surface's strongest phonon polariton, at which the permittivity is −1, lies at 765 cm⁻¹.", "An imaginary frequency means that in r²SCAN the crystal would distort along that vibration. Moving the atoms along the vibration at 126i cm⁻¹ would lower the space group to I4/m, R-3 or C2/m, or further, depending on how its components are combined.", "The remaining notes are on the crystal's structure and ground state.", "The crystal lies 9 meV per atom above another structure of this formula, one from our own calculations in space group P2_1/c."]}, "run_times": {"this_property": ["r²SCAN DFPT Γ-point phonons, permittivity and Born charges with their ground state (10 atoms, 5×5×5 k-mesh, further k-points of its own for the field's response): 58 s on 16 vCPUs (Intel Xeon)."]}}